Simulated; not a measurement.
{"formula": "Ni4GeSi3", "space_group": "P2_1/m", "property": "Raman spectrum", "method": {"name": "harmonic modes at Γ, from force constants by perturbation theory in r²SCAN", "program": "The DFT code, with our own scripts for the modes and their symmetries", "known_error": "In our tests on 8 metals, half of 23 measured Raman lines were met within 2.1%, but three were 13 to 15% off."}, "notes": ["Only a few kinds of bond are examined in naming a mode's motion, so it may also stretch others.", "The lines' areas aren't calculated.", "The k-points can move a metal's low modes far: in our tests a denser mesh raised one by half in one metal, and made a large imaginary one real in another."], "caution": "Some of these results are doubtful; see the notes after them.", "values": {"lines_allowed_by_symmetry": 24, "strongest_line_cm-1": null, "strongest_line_percent_of_area": null, "strongest_line_efficiency_1e-9_per_cm_per_sr": null, "total_efficiency_1e-9_per_cm_per_sr": null, "lines": [{"frequency_cm-1": 102, "symmetry": "Bg", "kinetic_energy_and_motion": "Ni 53%, Ge 34%"}, {"frequency_cm-1": 115, "symmetry": "Ag", "kinetic_energy_and_motion": "Ni 49%, Ge 40%"}, {"frequency_cm-1": 143, "symmetry": "Bg", "kinetic_energy_and_motion": "Ni 67%, Si 19%"}, {"frequency_cm-1": 149, "symmetry": "Ag", "kinetic_energy_and_motion": "Ge 63%, Ni 31%"}, {"frequency_cm-1": 179, "symmetry": "Bg", "kinetic_energy_and_motion": "Ni 88%"}, {"frequency_cm-1": 188, "symmetry": "Bg", "kinetic_energy_and_motion": "Ni 84%"}, {"frequency_cm-1": 193, "symmetry": "Ag", "kinetic_energy_and_motion": "Ni 72%, Ge 17%"}, {"frequency_cm-1": 200, "symmetry": "Ag", "kinetic_energy_and_motion": "Ni 82%"}, {"frequency_cm-1": 210, "symmetry": "Ag", "kinetic_energy_and_motion": "Ni 86%"}, {"frequency_cm-1": 220, "symmetry": "Ag", "kinetic_energy_and_motion": "Ni 80%, Si 15%"}, {"frequency_cm-1": 226, "symmetry": "Ag", "kinetic_energy_and_motion": "Ni 80%, Si 18%"}, {"frequency_cm-1": 241, "symmetry": "Bg", "kinetic_energy_and_motion": "Ni 58%, Ge 36%; stretches Ni–Ge"}, {"frequency_cm-1": 250, "symmetry": "Ag", "kinetic_energy_and_motion": "Ni 84%; stretches Ni–Ge"}, {"frequency_cm-1": 256, "symmetry": "Ag", "kinetic_energy_and_motion": "Ni 76%; stretches Ni–Ge"}, {"frequency_cm-1": 274, "symmetry": "Ag", "kinetic_energy_and_motion": "Ni 42%, Si 41%, Ge 17%; stretches Ni–Ge and Ni–Si"}, {"frequency_cm-1": 299, "symmetry": "Ag", "kinetic_energy_and_motion": "Si 49%, Ni 33%, Ge 18%; stretches Ni–Si"}, {"frequency_cm-1": 311, "symmetry": "Bg", "kinetic_energy_and_motion": "Si 94%; stretches Ni–Si"}, {"frequency_cm-1": 318, "symmetry": "Ag", "kinetic_energy_and_motion": "Si 81%; stretches Ni–Si"}, {"frequency_cm-1": 326, "symmetry": "Ag", "kinetic_energy_and_motion": "Si 74%, Ni 23%; stretches Ni–Si"}, {"frequency_cm-1": 328, "symmetry": "Bg", "kinetic_energy_and_motion": "Si 74%, Ni 26%; stretches Ni–Si"}, {"frequency_cm-1": 335, "symmetry": "Bg", "kinetic_energy_and_motion": "Si 81%, Ni 19%; stretches Ni–Si"}, {"frequency_cm-1": 370, "symmetry": "Ag", "kinetic_energy_and_motion": "Si 73%, Ni 25%; stretches Ni–Si"}, {"frequency_cm-1": 389, "symmetry": "Ag", "kinetic_energy_and_motion": "Si 91%; stretches Ni–Si"}, {"frequency_cm-1": 399, "symmetry": "Ag", "kinetic_energy_and_motion": "Si 88%; stretches Ni–Si"}], "optical_modes_by_where_symmetry_allows_them": {"Raman": "16Ag + 8Bg", "infrared": "7Au + 14Bu"}}, "structure": {"cell": {"a": 5.175, "b": 3.358, "c": 11.275, "beta": 90.07}, "sites": [["Ni", "2e", 0.0057, 0.25, 0.0925], ["Ni", "2e", 0.0125, 0.25, 0.592], ["Ni", "2e", 0.4964, 0.25, 0.6533], ["Ni", "2e", 0.5126, 0.25, 0.1521], ["Ge", "2e", 0.1838, 0.25, 0.2921], ["Si", "2e", 0.183, 0.25, 0.7939], ["Si", "2e", 0.6801, 0.25, 0.9586], ["Si", "2e", 0.6818, 0.25, 0.4604]], "relaxed_in": "r²SCAN", "starting_structure": "an ordered model of a disordered alloy, made by putting other elements into a structure from the Materials Project or the Crystallography Open Database and relaxing it with the learned potential PET-OMat"}, "ground_state": {"method": "r²SCAN", "program": "dft", "energy_above_hull_meV_per_atom": 23, "magnetic_order": "none"}, "notes_on_the_results": {"notes": ["In r²SCAN the crystal has no gap, so any laser would be in resonance.", "A separate calculation of its harmonic spectrum, by frozen waves, found no imaginary mode at its own wavevectors."]}, "run_times": {"this_property": ["r²SCAN DFPT Γ-point phonons with their ground state (16 atoms, 462 k-points): 1.7 h on 16 vCPUs (AMD EPYC)."]}}